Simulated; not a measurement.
{"material": "amorphous SiO₂/largely crystalline HfO₂ with an oxide layer of 50% Ag and 50% Dy", "family": "dipole layers between amorphous silica and largely crystalline hafnia", "design": {"dopant": "Ag", "codopant": "Dy", "share": 50}, "added_cations_1e14_per_cm2": {"Ag": 3.63, "Dy": 3.63}, "method": "Learned potentials made this structure. NEP89 quenched the two films, and PET-MAD relaxed them, and then, with every mass set to 25 u, melted the middle of the stack at 5000 K, held it at 3200 K for 4.5 ps, cooled it to 1400 K in 9 ps and then to 100 K, and relaxed it. r²SCAN in our DFT code at 500 eV (PAW, Γ point, dipole correction) then relaxed it for up to 12 steps, towards 0.12 eV/Å. Atoms tagged 0 stayed where the potentials put them, and those tagged 2 moved as one body. The undoped stacks' and crystalline oxides' values were calculated beforehand in our DFT code, with the same PAW files. A threshold shift is the vacuum step of a blank, which is the same stack with a layer of HfO₂, less this stack's. The learned potential is poor for open 4f shells, so it melted Y in place of Dy, and only the DFT relaxation tells the two apart. There Dy is trivalent, with its 4f electrons held in the core, so their levels are left out of the gap.", "check_against_measurements": "This method missed its check: for six elements, differences between mean shifts were 0.32 V off, where 0.25 was allowed and predicting no change gives 0.44. That supports a large change's direction, and not its size. The other quantities are unchecked. No measured shift was compared for Ag. Measured with Dy alone, in other stacks: about −0.25 V from a 1 nm cap, of which an unknown share reached the interface (Van Elshocht et al., Journal of Vacuum Science and Technology B 27, 209, 2009).", "limits": "There is no silicon channel, gate metal or fixed charge, and the layer was put at the interface by hand. The potentials have no explicit long-range electrostatics. PET-MAD's energies favour large dipoles more than r²SCAN's do, so it probably exaggerates differences between layers. The slab's free faces can set its gap. The melt's height is fixed by an assumed volume for each oxide, which the added thickness mostly repeats.", "note": "This is one small glass. Its step scatters from glass to glass by 0.6 to 1.2 V, depending on the layer, so only the mean of many is a prediction. A state's shares are as our DFT code divides it among the atoms, and another division would give other shares.", "caution": "Some of these results are doubtful; see the notes after them.", "zero_of_the_shifts": "The blank only adds HfO₂ to HfO₂, which should shift nothing, yet its vacuum step lies 0.26 ± 0.05 V from that of the stack with no layer, for an unknown cause. So the zero of these shifts is unsure by about that much, and those from the blank were mostly more negative than the measured ones.", "threshold_shift_of_all_cells_V": {"mean": -0.834, "standard_error": 0.084, "cells": 120, "mean_from_the_stack_with_no_layer": -0.566}, "r2SCAN": {"vacuum_step_hafnia_less_silica_eV": 0.512, "slab_gap_eV": 2.712, "highest_filled_state_shares": {"O": 0.96, "Si": 0.0, "Hf": 0.04, "Ag": 0.0, "Dy": 0.0}, "lowest_empty_state_shares": {"O": 0.46, "Si": 0.07, "Hf": 0.01, "Ag": 0.44, "Dy": 0.01}, "threshold_shift_V": -2.214, "largest_force_left_eV_per_angstrom": 0.457, "dopants": {"Ag": {"effective_coordination_number": 2.47, "oxygen_bond_angstrom": 2.196, "share_of_its_oxygens_on_Si": 0.67, "share_of_its_oxygens_on_Hf": 0.56}, "Dy": {"effective_coordination_number": 5.11, "oxygen_bond_angstrom": 2.246, "share_of_its_oxygens_on_Si": 0.33, "share_of_its_oxygens_on_Hf": 0.83}}, "Si_O_Si_bridges": 43, "oxygens_on_one_Si": 10, "O_O_bonds": 0}, "structure_from_the_learned_potentials": {"cell_angstrom": [10.5, 10.5, 29.0], "elements": "O O O O O Si Si Si Si O Si Si O O O O O O O O Si Si O O Si Si O O O O Si O O Si Si O O Si O O Si Si Si Si O Si O O O O O O Si Si O O O Si O O O O O Si O O O O O Si O O Hf O Hf Hf Hf Hf O O O O O O O O O O O Hf O O O O O O O O O O O O O O Hf Hf Hf O O O O O Hf Hf Hf O O O O O Hf Hf Hf Hf Hf Hf O Hf O Hf Hf O O O O O Hf Hf O O Hf O O O Ag Dy O O O Dy O Ag Ag O O Ag Dy O Dy O", "tags": "0110100111100100111001010110001111000011111110111000011100000000001110012211112111212112212221211212122112122121212112121221222211221111212221121111111111111111", "positions_angstrom": [[1.5, 6.109, 8.825], [0.902, 10.135, 11.601], [8.902, 9.346, 12.02], [9.453, 1.032, 5.498], [0.349, 6.481, 15.984], [4.208, 8.184, 6.503], [9.647, 2.476, 6.293], [9.392, 5.115, 11.264], [3.912, 6.958, 13.804], [3.479, 9.595, 10.596], [7.006, 4.09, 9.726], [3.072, 6.487, 8.692], [7.533, 4.379, 8.194], [0.17, 4.332, 11.82], [8.498, 3.562, 5.88], [2.8, 2.696, 7.817], [2.239, 1.362, 10.162], [3.098, 0.5, 12.667], [7.282, 7.48, 14.245], [9.347, 2.106, 7.856], [7.524, 4.675, 6.608], [3.743, 10.009, 13.807], [7.769, 8.031, 7.937], [2.352, 6.858, 14.29], [6.704, 9.218, 7.967], [0.131, 6.977, 9.174], [8.792, 6.144, 12.4], [3.265, 4.152, 5.733], [8.193, 6.123, 6.223], [9.105, 8.671, 5.697], [2.385, 0.123, 11.262], [6.706, 2.373, 12.762], [9.372, 0.328, 9.959], [5.731, 2.156, 11.458], [9.963, 10.041, 6.009], [0.976, 9.902, 5.49], [5.645, 8.907, 6.782], [2.952, 1.328, 8.682], [4.327, 2.869, 11.681], [2.627, 10.133, 14.992], [7.314, 6.382, 13.028], [5.025, 6.186, 11.142], [10.004, 9.623, 10.899], [6.897, 3.365, 14.094], [9.675, 5.96, 9.927], [2.338, 2.895, 6.26], [5.701, 0.464, 11.301], [3.83, 6.696, 10.15], [6.296, 7.023, 11.859], [3.351, 7.867, 7.856], [0.69, 3.065, 6.128], [9.98, 10.101, 7.632], [4.397, 5.188, 6.371], [4.908, 10.195, 10.066], [5.889, 9.114, 9.397], [6.832, 4.946, 13.607], [5.934, 4.643, 6.168], [2.359, 10.478, 6.105], [3.961, 5.355, 7.939], [3.424, 9.337, 5.683], [2.252, 0.192, 7.737], [2.692, 1.472, 5.51], [4.458, 0.77, 8.945], [8.807, 7.499, 6.83], [10.143, 7.243, 7.693], [4.354, 6.725, 5.756], [0.107, 8.352, 10.031], [8.226, 4.118, 10.782], [6.395, 2.612, 10.022], [9.003, 0.622, 8.413], [7.481, 0.161, 7.983], [4.171, 5.918, 12.538], [3.886, 4.959, 23.081], [5.036, 3.208, 23.506], [10.481, 0.033, 18.348], [10.292, 6.459, 17.961], [2.33, 8.363, 19.13], [2.114, 1.532, 15.939], [10.286, 3.218, 23.51], [1.399, 10.213, 19.829], [9.255, 5.11, 18.945], [1.812, 3.155, 19.881], [2.594, 3.216, 23.457], [6.932, 3.195, 19.83], [5.356, 4.959, 21.692], [4.088, 1.303, 16.568], [0.109, 10.45, 16.178], [5.355, 8.461, 21.69], [10.282, 10.217, 23.505], [6.675, 6.747, 16.314], [7.841, 10.215, 23.455], [7.883, 8.465, 21.498], [5.357, 1.462, 21.687], [3.921, 4.808, 17.861], [2.591, 10.212, 23.452], [6.391, 10.237, 19.792], [0.437, 2.35, 15.159], [2.635, 1.468, 21.498], [4.363, 2.528, 18.978], [2.633, 8.466, 21.493], [9.172, 1.637, 17.718], [5.033, 10.211, 23.502], [5.031, 6.709, 23.505], [6.486, 4.988, 17.333], [9.211, 1.468, 15.757], [1.221, 10.217, 21.98], [2.938, 1.35, 19.44], [7.884, 4.963, 21.5], [10.282, 6.714, 23.506], [5.725, 3.155, 15.161], [7.839, 6.718, 23.456], [9.026, 10.443, 19.563], [6.475, 3.212, 21.98], [4.945, 3.133, 17.122], [1.225, 3.218, 21.982], [3.846, 9.834, 19.048], [6.57, 6.784, 19.828], [7.886, 1.467, 21.499], [6.546, 1.683, 17.519], [7.843, 3.215, 23.457], [2.589, 4.939, 19.361], [3.884, 8.46, 23.078], [9.134, 8.464, 23.083], [7.388, 5.044, 19.223], [6.471, 6.711, 21.981], [9.137, 4.964, 23.084], [2.59, 6.716, 23.448], [3.889, 1.461, 23.081], [5.24, 10.398, 14.251], [7.605, 1.301, 19.265], [6.472, 10.213, 21.98], [0.106, 8.466, 21.693], [0.319, 8.519, 18.039], [1.654, 1.316, 17.843], [1.285, 6.65, 19.784], [8.412, 6.926, 17.107], [9.138, 1.466, 23.084], [5.423, 8.436, 19.316], [0.107, 1.47, 21.694], [2.635, 4.961, 21.496], [1.22, 6.715, 21.977], [5.93, 8.365, 17.304], [3.898, 7.135, 19.471], [0.105, 4.965, 21.691], [1.232, 5.553, 13.106], [5.798, 0.027, 16.41], [2.606, 7.794, 17.166], [1.295, 5.046, 17.851], [3.994, 8.489, 13.24], [2.654, 5.628, 16.249], [2.98, 3.421, 15.76], [10.216, 4.515, 15.232], [3.681, 3.277, 13.718], [7.818, 0.105, 15.113], [8.336, 3.047, 14.746], [2.21, 3.579, 11.316], [7.208, 9.678, 13.284], [4.759, 6.559, 15.123], [1.153, 8.512, 15.782], [5.84, 5.112, 10.245]]}, "structure_after_r2SCAN": {"cell_angstrom": [10.5, 10.5, 29.0], "elements": "O O O O O Si Si Si Si O Si Si O O O O O O O O Si Si O O Si Si O O O O Si O O Si Si O O Si O O Si Si Si Si O Si O O O O O O Si Si O O O Si O O O O O Si O O O O O Si O O Hf O Hf Hf Hf Hf O O O O O O O O O O O Hf O O O O O O O O O O O O O O Hf Hf Hf O O O O O Hf Hf Hf O O O O O Hf Hf Hf Hf Hf Hf O Hf O Hf Hf O O O O O Hf Hf O O Hf O O O Ag Dy O O O Dy O Ag Ag O O Ag Dy O Dy O", "tags": "0110100111100100111001010110001111000011111110111000011100000000001110012211112111212112212221211212122112122121212112121221222211221111212221121111111111111111", "positions_angstrom": [[1.5, 6.109, 8.825], [0.842, 10.083, 11.575], [8.806, 9.31, 12.011], [9.453, 1.032, 5.498], [0.368, 6.249, 15.656], [4.208, 8.184, 6.503], [9.647, 2.476, 6.293], [9.393, 5.018, 11.183], [3.96, 6.947, 13.63], [3.398, 9.541, 10.505], [6.993, 3.999, 9.686], [3.072, 6.487, 8.692], [7.533, 4.379, 8.194], [0.172, 4.217, 11.686], [8.498, 3.562, 5.88], [2.8, 2.696, 7.817], [2.169, 1.314, 10.116], [3.066, 0.435, 12.578], [7.307, 7.366, 14.129], [9.347, 2.106, 7.856], [7.524, 4.675, 6.608], [3.746, 9.97, 13.714], [7.769, 8.031, 7.937], [2.372, 6.947, 13.993], [6.704, 9.218, 7.967], [0.106, 6.941, 9.175], [8.844, 6.053, 12.334], [3.265, 4.152, 5.733], [8.193, 6.123, 6.223], [9.105, 8.671, 5.697], [2.313, 0.068, 11.196], [6.608, 2.348, 12.636], [9.345, 0.306, 9.955], [5.696, 2.071, 11.324], [9.963, 10.041, 6.009], [0.976, 9.902, 5.49], [5.645, 8.907, 6.782], [2.952, 1.328, 8.682], [4.275, 2.777, 11.408], [2.617, 10.016, 14.878], [7.351, 6.27, 12.923], [5.063, 6.113, 11.049], [9.921, 9.583, 10.909], [6.791, 3.271, 13.998], [9.652, 5.863, 9.84], [2.338, 2.895, 6.26], [5.648, 0.379, 11.263], [3.882, 6.714, 10.099], [6.366, 6.91, 11.73], [3.351, 7.867, 7.856], [0.69, 3.065, 6.128], [9.98, 10.101, 7.632], [4.397, 5.188, 6.371], [4.846, 10.132, 10.032], [5.856, 9.077, 9.366], [6.837, 4.866, 13.539], [5.934, 4.643, 6.168], [2.359, 10.478, 6.105], [3.961, 5.355, 7.939], [3.424, 9.337, 5.683], [2.252, 0.192, 7.737], [2.692, 1.472, 5.51], [4.458, 0.77, 8.945], [8.807, 7.499, 6.83], [10.143, 7.243, 7.693], [4.354, 6.725, 5.756], [0.017, 8.294, 10.054], [8.186, 4.051, 10.76], [6.437, 2.494, 9.911], [9.003, 0.622, 8.413], [7.481, 0.161, 7.983], [4.202, 5.854, 12.414], [3.923, 4.761, 22.69], [5.073, 3.01, 23.115], [10.45, -0.212, 18.04], [10.424, 6.187, 17.702], [2.391, 8.176, 18.76], [1.982, 1.461, 15.66], [10.323, 3.02, 23.119], [1.491, 10.052, 19.421], [9.414, 4.802, 18.641], [1.691, 2.923, 19.505], [2.631, 3.018, 23.066], [6.958, 3.018, 19.45], [5.394, 4.761, 21.301], [3.844, 1.344, 16.793], [-0.03, 10.213, 15.884], [5.393, 8.263, 21.298], [10.32, 10.019, 23.114], [6.728, 6.551, 16.115], [7.878, 10.017, 23.064], [7.92, 8.267, 21.107], [5.394, 1.264, 21.296], [3.994, 4.771, 17.409], [2.628, 10.015, 23.061], [6.398, 10.055, 19.388], [0.279, 2.081, 14.8], [2.672, 1.27, 21.106], [4.184, 2.795, 18.932], [2.671, 8.268, 21.102], [9.092, 1.42, 17.458], [5.07, 10.014, 23.111], [5.068, 6.512, 23.114], [6.569, 4.718, 17.073], [9.066, 1.22, 15.52], [1.259, 10.02, 21.588], [2.917, 1.247, 18.928], [7.922, 4.766, 21.109], [10.319, 6.516, 23.115], [5.543, 3.098, 14.988], [7.877, 6.52, 23.064], [9.05, 10.204, 19.301], [6.512, 3.014, 21.589], [5.071, 3.102, 17.025], [1.262, 3.02, 21.59], [3.926, 9.677, 18.487], [6.642, 6.566, 19.449], [7.923, 1.269, 21.108], [6.455, 1.51, 17.302], [7.88, 3.017, 23.066], [2.705, 4.586, 18.998], [3.921, 8.263, 22.687], [9.171, 8.266, 22.692], [7.55, 4.845, 18.919], [6.508, 6.513, 21.59], [9.174, 4.766, 22.693], [2.627, 6.518, 23.057], [3.926, 1.263, 22.69], [5.145, 10.49, 14.28], [7.653, 1.098, 18.976], [6.51, 10.015, 21.589], [0.143, 8.268, 21.302], [0.331, 8.3, 17.708], [1.42, 1.245, 17.524], [1.322, 6.466, 19.394], [8.454, 6.637, 16.921], [9.175, 1.269, 22.693], [5.494, 8.195, 19.024], [0.144, 1.272, 21.303], [2.672, 4.763, 21.104], [1.257, 6.517, 21.586], [5.994, 8.155, 17.036], [3.95, 6.98, 19.131], [0.143, 4.768, 21.3], [1.235, 5.53, 12.934], [5.421, -0.164, 16.514], [2.592, 7.609, 16.809], [1.396, 4.787, 17.493], [4.221, 8.495, 13.111], [2.668, 5.483, 15.879], [2.749, 3.269, 15.324], [10.292, 4.246, 15.015], [3.615, 3.154, 13.428], [7.667, -0.125, 15.018], [8.191, 2.88, 14.66], [2.18, 3.573, 11.122], [7.022, 9.501, 13.259], [4.762, 6.47, 14.928], [1.067, 8.325, 15.488], [5.79, 4.987, 10.158]]}, "notes_on_the_results": {"known_limit": "Where our DFT code holds a lanthanide's 4f shell in the core, it uses pslibrary's PAW files with an added f projector. That projector was set by agreement with VASP, so a repeat in VASP isn't wholly independent. "}, "run_times": ["melt and quench of 2 cells with the learned potential PET-MAD, 64 runs (160 atoms): 2,062 to 4,887 s each on 4 vCPUs (AMD EPYC, Intel Xeon).", "r²SCAN relaxation in our DFT code, 120 runs (160 atoms): 135 to 909 s each on 16 vCPUs (AMD EPYC, Intel Xeon).", "HSE06 single point in our DFT code, 3 runs (160 atoms): 547 to 818 s each on 16 vCPUs (AMD EPYC)."]}